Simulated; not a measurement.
{"fragment": "AlH2Br", "formula": "AlH2Br", "face": "γ-TiAl(110)", "about": "Part of a network of reactions for the thermal atomic layer deposition of TiAl on itself. The slab was cut from the crystal at rev-vdW-DF2's lattice (a = 2.808, c = 4.064 Å), and is 8.4 Å thick, with its lowest 57% of atoms held and Al outermost. Its indices are those of the usual four-atom cell, whose a is √2 times that one. In rev-vdW-DF2 it had the lowest surface energy, by only 1 to 3%, of 8 endings of 5 low-index faces that aren't polar, each in its smallest cell, at chemical potentials midway between those of the film's equilibria with its two neighbouring solids. In rev-vdW-DF2's tests of this slab with Cl, CO and an adatom, a finer k-mesh than the energies' moved an energy of adsorption by up to 0.02 eV (1.3%), a wider cell (where the site was the same) by 0.02 eV (1.4%), and more held layers by 0.09 eV (6.0%), where the percentages are of those energies' mean size. The film is taken to be this form of the crystal, though it may grow in another, or be amorphous. The clean slab has no moment in rev-vdW-DF2, but r²SCAN+rVV10 has a magnetic state that is 5 meV an atom lower, which isn't used.", "method": "Plane-wave PAW DFT. rev-vdW-DF2 made the structures and vibrations, from starts that learned potentials proposed, and r²SCAN+rVV10, optB88-vdW and RPBE are single points on those structures. optB88-vdW is close kin to rev-vdW-DF2, so their agreement shows little, and RPBE has no dispersion, so it binds large fragments too weakly. A star marks what is adsorbed. Each fragment is alone in its cell on a clean face, where a film that grows is crowded and rough. Energies are electronic, with no zero-point energy unless they say so. The slab is Al48Ti36, with its lowest 48 atoms held, in a cell of 1.37 nm² by 25 Å, with a dipole correction. Its k-mesh is 2×2 shifted for structures and 3×3 for energies, which are extrapolated from a Gaussian smearing of 0.2 eV. Each energy had a search for lower electronic states. rev-vdW-DF2's also tested for a magnet, and the other methods have spin only where it found one. Free molecules and solids were relaxed in rev-vdW-DF2 too, in cells and meshes of their own, and each method has one cutoff for them and the slab. Atoms count as bonded within 1.22 times the sum of their covalent radii plus 0.1 Å, and hollows of different stacking aren't told apart. Wavenumbers are with the slab held still, so by the reduced mass the stretch of a bond to one of its atoms is too low, by up to about half where that atom is much the lighter.", "search": "The learned potential PET-MAD relaxed 40 starts, which were made by docking it at random sites. It then tried 16 changes to the lowest. Another learned potential relaxed 96 more starts. DFT relaxed 6 of the proposed structures.", "known_errors": ["Against 9 binding energies of H, O and small molecules on Ru, Rh and Ir, derived from measurements, the mean absolute error was 0.33 eV (29% of the mean size) in rev-vdW-DF2, 0.49 (43%) in r²SCAN+rVV10, 0.33 (29%) in optB88-vdW and 0.29 (25%) in RPBE. In rev-vdW-DF2, all of them were too strong. RPBE's error is mostly that of NH₃ and two alkanes, which it binds too weakly or not at all. In rev-vdW-DF2, 7 differences between them of over 0.2 eV (0.61 on average) were 25% off, and 100% had the right sign. So rev-vdW-DF2 missed our pass mark (0.2 eV and 25%, with differences under 50% off and 85% right in sign). Trends between faces are barely tested. No measured case had a halogen, a precursor or a large ligand, or was on Mo or a compound.", "In all 26 whole reactions that were checked against tabulated enthalpies (of metal halides, carbonyls and RuO₄), all four methods put the way from the gaseous precursor to the film too far uphill, by a mean 1.6 to 1.9 eV a molecule (47% to 57% of the mean size). Their spread doesn't show this error, and how it's shared among the steps is unknown.", "A random 75 early fragments were searched again, about three times as hard and from another seed. In rev-vdW-DF2 that found a state over 0.1 eV lower (3% of a mean formation energy) in 6 of them, by at most 0.8 eV. The larger ones among them had had about 50 to 65 starts on PET-MAD, where later ones have 112."], "first_starts_that_became_something_else_on_PET-MAD": {"AlHBr* + H*": 16, "AlBr* + 2 H*": 6}, "adsorption_energy_eV": {"reaction": "AlH2Br(g) → AlH2Br*", "rev-vdW-DF2": -2.17, "r²SCAN+rVV10": -2.42, "optB88-vdW": -2.1, "RPBE": -1.61, "range": "0.81 eV, 39% of their mean size (0.32 eV without RPBE)", "signs": "agree"}, "formation_energy_eV": {"reaction": "Al(solid) + HBr(g) + 0.5 H2(g) → AlH2Br*", "rev-vdW-DF2": -2.34, "r²SCAN+rVV10": -2.52, "optB88-vdW": -2.48, "RPBE": -1.82, "range": "0.70 eV, 31% of their mean size (0.18 eV without RPBE)", "signs": "agree"}, "desorption": {"about": "Whole, by detailed balance with an ideal gas, assuming that every collision sticks with no barrier, on 15 sites a nm². It may react sooner. The adsorbate's atoms vibrate harmonically on a rigid slab, with imaginary modes and those under 50 cm⁻¹ raised to that, which understates the entropy of what is loosely bound.", "°C": [200, 300, 400], "rev-vdW-DF2_zero_point_change_on_adsorbing_eV": 0.07, "free_energy_of_adsorption_at_10_Pa_eV": {"rev-vdW-DF2": [-0.84, -0.58, -0.32], "r²SCAN+rVV10": [-1.09, -0.82, -0.56], "optB88-vdW": [-0.77, -0.51, -0.24], "RPBE": [-0.28, -0.01, 0.25]}, "log10_rate_constant_per_s": {"rev-vdW-DF2": [-5.1, -1.2, 1.5], "r²SCAN+rVV10": [-7.7, -3.4, -0.4], "optB88-vdW": [-4.3, -0.6, 2.0], "RPBE": [0.9, 3.7, 5.7], "range": [8.6, 7.1, 6.1], "range_without_RPBE": [3.4, 2.8, 2.4]}}, "in_rev-vdW-DF2": {"bonded": "Al to 4 Al and 1 Ti; H to 1 Al; H to 1 Al and 2 Ti", "bonds_to_the_slab_Å": {"Al1–Ti(s)": [2.63], "Al1–Al(s)": [2.78, 2.78, 2.98, 3.03], "H3–Al(s)": [1.77], "H4–Ti(s)": [1.83, 1.86], "H4–Al(s)": [1.84]}, "own_bonds_Å": {"Al1–Br2": 2.3, "Al1–H3": 1.81}, "bader_charge_e": -1.37, "bader_charges_e": {"Al1": 1.04, "Br2": -0.77, "H3": -0.82, "H4": -0.83}, "work_function_eV": {"clean": 4.29, "with_it": 4.64}, "d_band_centre_of_the_bonded_atoms_when_clean_eV": 1.13, "largest_move_of_a_slab_atom_Å": 0.38, "wavenumbers_cm-1": "24 33 102 143 207 418 582 687 1033 1207 1328 1345", "poses_and_their_eV_above_it_on_the_structures_mesh": [["Al to 4 Al and 1 Ti; H to 1 Al; H to 1 Al and 2 Ti", 0.0], ["Al to 2 Al and 2 Ti; H to 1 Al and 1 Ti; H to 1 Al", 0.13], ["Al to 4 Al and 1 Ti; H to 1 Al (×2)", 0.19]], "structure_Å": "Al1 0.00 0.00 1.34; Br2 0.61 -0.87 3.38; H3 -1.26 1.22 1.82; H4 -0.33 1.45 -0.19; Ti(s) 0.11 0.05 -1.29; Al(s) -1.97 -1.39 -0.03; Al(s) 2.29 -1.33 -0.02; Al(s) -2.11 1.47 0.28; Al(s) 2.31 1.43 0.01; Ti(s) 0.11 2.84 -1.35"}, "notes_on_the_results": {"doubts": ["It is 0.13 eV higher in rev-vdW-DF2 in the lowest pose found with no bond past the usual limit."]}, "run_times": ["a search for a fragment's poses with the learned potential PET-MAD (88 atoms): 221 s on 16 vCPUs (Intel Xeon).", "relaxations with a learned potential, and not DFT (88 atoms): 12 s on one shared H100.", "rev-vdW-DF2 relaxation of a slab, 7 runs (84 to 88 atoms): 24 to 170 s each on 16 vCPUs (AMD EPYC, Intel Xeon).", "rev-vdW-DF2 single point on a slab, with a search for lower electronic states, 3 runs (84 to 88 atoms): 22 to 265 s each on 16 vCPUs (AMD EPYC).", "r²SCAN+rVV10 single point on a slab, with a search for lower electronic states, 2 runs (84 to 88 atoms): 85 to 157 s each on 16 vCPUs (AMD EPYC).", "optB88-vdW single point on a slab, with a search for lower electronic states, 2 runs (84 to 88 atoms): 35 to 41 s each on 16 vCPUs (AMD EPYC).", "RPBE single point on a slab, with a search for lower electronic states, 2 runs (84 to 88 atoms): 26 to 32 s each on 16 vCPUs (AMD EPYC).", "rev-vdW-DF2 force constants of an adsorbate by finite differences in the DFT code (88 atoms): 277 s on 16 vCPUs (AMD EPYC)."]}